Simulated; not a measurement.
{"formula": "Rb3Ho(BO3)2", "space_group": "P-3m1", "property": "refractive index and optical absorption", "method": {"name": "r²SCAN by independent particles, moved to HSE06's gap, without excitons, local fields, phonons or spin–orbit coupling", "program": "our DFT code", "known_error": "We have no test with 4f electrons held in the core, and in our tests on 54 other crystals with direct gaps over 1.2 eV, it missed the refractive index measured below the gap by 3% on average."}, "notes": ["The 4f electrons of Ho are held in the core, so every transition from or to them is missing, and the real crystal can absorb light below these onsets.", "The remaining notes are on the crystal's structure and ground state.", "Ho is calculated as trivalent, with its 4f electrons held in the core, so their moment and levels are left out. Its PAW file is pslibrary's, regenerated with an added f projector that was set by agreement with VASP.", "The gap in r²SCAN is usually too narrow, but the 4f levels that are left out, above all Pr's and Tb's, can really lie inside a wide gap, and make the real one narrower still."], "structure": {"cell": {"a": 5.592, "c": 7.06}, "sites": [["Rb", "1a", 0, 0, 0], ["Rb", "2d", "1/3", "2/3", 0.2446], ["Ho", "1b", 0, 0, 0.5], ["B", "2d", "1/3", "2/3", 0.6872], ["O", "6i", 0.19, 0.81, 0.6874]], "relaxed_in": "r²SCAN", "starting_structure": "a calculated one from the Alexandria database"}, "values": {"refractive_index_at_long_wavelengths": 1.65, "electronic_permittivity": 2.71, "refractive_index_at_589_nm": 1.66, "refractive_index_at_589_nm_by_polarisation": {"across c": 1.68, "along c": 1.63}, "birefringence_at_long_wavelengths": 0.042, "birefringence_at_589_nm": 0.044, "abbe_number": 58, "onset_of_direct_absorption_at_1_per_μm_eV": 5.43, "onset_above_band_gap_eV": 1.07, "onset_of_direct_absorption_at_10_per_μm_eV": 7.2, "direct_absorption_at_589_nm_per_μm": 0, "efficiency_of_an_ideal_solar_cell_0.5_μm_thick_by_direct_absorption_percent": 0.0}, "ground_state": {"method": "r²SCAN", "program": "our DFT code", "energy_above_hull_meV_per_atom": 0, "magnetic_order_without_4f_moments": "none"}, "notes_on_the_results": {"notes": ["Every transition is moved up by 1.06 eV, which makes the least direct gap 4.36 eV, as in HSE06. That is also its band gap.", "The transition across r²SCAN's least direct gap, at Γ, is forbidden or nearly so: its Kane energy 2|p|²/m is under 0.01 eV. No transition at that point up to 3.0 eV higher has a mean Kane energy of 1 eV.", "Direct absorption that is under 1 per μm, but can still matter in a thick piece, begins at the least direct gap of 4.36 eV.", "Some polarisation reaches 1 per μm at 5.36 eV, and at 6.16 eV all of them do, a spread of 0.80 eV. By axis, it is first reached at 5.36 eV across c and 6.16 eV along c.", "Up to 11 eV, the mean ε₂, smoothed by 0.1 eV, has peaks of 2.7 at 8.6 eV and 3.7 at 10.1 eV.", "The onsets share the error of HSE06's gap. In our tests on crystals other than halides to which it gave 4 to 6 eV, HSE06 missed 14 measured band gaps by 0.4 eV on average, nearly always too narrow, and 28 edges of absorption by as much, either way."]}, "run_times": {"this_property": ["Our DFT code, HSE06 single point with band energies (12 atoms, 36 k-points, bands at 2 k-points): 16 s on 16 vCPUs (AMD EPYC).", "Our DFT code, r²SCAN single point with independent-particle optics (12 atoms, 100 k-points, 85 bands, k·p interpolation between the k-points): 41 s on 4 vCPUs (Intel Xeon).", "Our DFT code, r²SCAN single point with independent-particle optics (12 atoms, 100 k-points, 1 k-point for the optics, 26 empty bands): 12 s on 4 vCPUs (Intel Xeon).", "Together these used 7.8 vCPU-minutes."]}}